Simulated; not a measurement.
{"formula": "TiPd2Au2", "space_group": "P2_1/m", "property": "optical response and colour of a metal", "method": {"name": "r²SCAN", "program": "dft", "known_error": "In our tests on 21 metals, its reflectance near 633 nm missed the measured one by 4 percentage points in the median, but by 19 to 28 in copper, TiN and AuAl₂, and in an earlier test by 38 in VN."}, "notes": ["The spectrum is that of independent particles, without local fields or spin–orbit coupling. The free electrons' damping isn't calculated, but taken as 0.1 eV. The transitions between bands are smeared by 0.1 eV, and their lifetimes, which would smooth peaks and dips, are left out.", "A reflectance is a flat surface's at normal incidence, and the colour is that of its mirror reflection in daylight. They and ε are means over polarisations. The film is free-standing and has that mean ε, and the sunlight is AM1.5G. The sphere is far smaller than the wavelength, and a value for a range is a mean over photon energy. The dip is the lowest clear local minimum from 390 to 750 nm, and its place is only rough.", "r²SCAN puts the filled d bands of Au too high, so any transitions from them begin too low, in a true metal by some tenths of an eV.", "The lowest plasmon is taken as the first energy at which ε₁ rises through zero with an ε₂ under 2, or under 5 if that zero is sharp. The strongest peak of energy loss can lie far higher. Over 8 eV ε₁ often grazes zero, so the plasmon can be many eV wide, and another zero could have counted. Its energy hasn't been tested against measurement."], "values": {"unscreened_plasma_energy_of_free_electrons_eV": 3.28, "least_unscreened_plasma_energy_over_polarisations_eV": 2.79, "polarisation_of_plasmon_and_onset": "in the direction in which the crystal conducts best", "lowest_plasmon_eV": 23.12, "interband_onset_eV": null, "reflectance_percent": {"450 nm": 66, "550 nm": 58, "633 nm": 54, "650 nm": 54}, "permittivity_at_633_nm": {"ε1": 9.3, "ε2": 26}, "dip_in_reflectance": {"wavelength_nm": 630, "reflectance_percent": 54}, "interband_ε2": {"0.5 eV": 76, "0.75 eV": 43, "1 eV": 26, "1.25 eV": 27, "1.5 eV": 27, "2 eV": 26, "3 eV": 19, "5 eV": 5.9}, "colour_CIELAB": {"L*": 80, "a*": 0, "b*": -7, "C*": 7}, "sunlight_absorbed_by_an_opaque_piece_percent": 41, "daylight_through_a_10_nm_film_percent": 13, "width_of_hyperbolic_range_eV": 0.0, "absorption_of_a_small_sphere_in_water_um2_per_um3": {"400 to 700 nm": 8.8, "700 to 1350 nm": 4.4}, "mean_interband_ε2_from_800_to_2500_nm": 36}, "structure": {"cell": {"a": 4.923, "b": 4.624, "c": 7.374, "beta": 108.49}, "sites": [["Ti", "2e", 0.0697, 0.25, 0.3064], ["Pd", "2e", 0.666, 0.25, 0.5042], ["Pd", "2e", 0.8661, 0.25, 0.9063], ["Au", "2e", 0.2507, 0.25, 0.6967], ["Au", "2e", 0.4605, 0.25, 0.1094]], "relaxed_in": "r²SCAN", "starting_structure": "a calculated one from the Alexandria database"}, "ground_state": {"method": "r²SCAN", "program": "dft", "energy_above_hull_meV_per_atom": 36, "magnetic_order": "none"}, "notes_on_the_results": {"notes": ["The free electrons' plasma energy is 3.28 eV (3.9 along b, 3.0 at 25° from c and 2.8 at 43° from a). The plasmon is given for light polarised in the direction in which the crystal conducts best. That polarisation's ε₁ first rises through zero at 1.13 eV, but with an ε₂ of 25 that is too damped to count as a plasmon. The lowest zero that is sharp, or has little loss, is the plasmon at 23.12 eV.", "Up to 8 eV, the mean ε₂ of the transitions between bands has a local peak of 35 at 2.5 eV. For light polarised in the direction in which the crystal conducts best, the ε₂ of the transitions between bands is already over 1 at 0.3 eV, the lowest energy that is looked at, so no onset is given. A clear window, in which it stays under 1 just above the plasmon, is looked for only where the plasmon lies under 5 eV.", "The absorption of a small sphere of it in water has no strong, clear peak between 0.5 and 5 eV, but rises to 91 μm² per μm³ by 5 eV. The sphere's plasmon needs ε₁ near −3.5 and a small ε₂.", "From 0.83 eV to 1.13 eV, ε₁ is negative for one polarisation and positive for another, and that is the widest of several such stretches. But to count as hyperbolic it has to be larger in size than ε₂ in both, and no such range is 0.05 eV wide. Within that stretch it comes nearest at 1.00 eV, where ε is −8.8 + 29i along b and 8.2 + 27i at 51° from a.", "The remaining notes are on the crystal's structure and ground state.", "The crystal lies 36 meV per atom above another structure of this formula, one built by analogy with a form of TaPd₂Au₂, in space group C2/m."]}, "run_times": {"this_property": ["r²SCAN single point with independent-particle optics (10 atoms, 400 k-points, 200-point k-mesh for the optics, 167 bands, k·p interpolation between the k-points): 5.0 min on 16 vCPUs (Intel Xeon)."]}}